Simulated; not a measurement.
{"series": "Ru(cyclo[C(CHCH3)CHCHCHCH])* → Ru* + cyclo[C(CHCH3)CHCHCHCH]* on RuAl(100)", "what_changes": "the layer that covers the face", "about": "These values are gathered from the members' own records, and the series may have further members that aren't given here. A pair of members is compared in the methods that have both. The methods disagree on it if two put it in opposite orders, each by more than any stated margin, and it's otherwise too close to tell if one is within that margin. Signs are counted likewise. A percentage is null where the mean size is within the margin. Agreement between methods doesn't show that they're right.", "quantities": [{"quantity": "the top above the reactants, in eV", "methods_and_checks": ["Plane-wave PAW DFT. rev-vdW-DF2 made the structures and vibrations, from starts that learned potentials proposed, and r²SCAN+rVV10, optB88-vdW and RPBE are single points on those structures. optB88-vdW is close kin to rev-vdW-DF2, so their agreement shows little. RPBE has no dispersion, so it binds large fragments too weakly, to the slab and to each other. A star marks what is adsorbed. Energies are electronic, with no zero-point energy unless they say so. PET-MAD ran with D3 dispersion. A covered cell keeps its whole layer, and no barrier to getting through that is counted. Against 15 barriers of small molecules on Ru, Rh, Ir and NiAl, derived from measurements (three are those of functionals that match molecular beams, one of them RPBE), the mean absolute error was 0.41 eV (46% of the mean size) in rev-vdW-DF2, 0.50 (55%) in r²SCAN+rVV10, 0.35 (39%) in optB88-vdW and 0.16 (18%) in RPBE. On average rev-vdW-DF2 put the 7 from the gas 0.56 eV (77%) too low, the 5 splittings on the surface 0.29 eV (31%) too low and the 3 recombinations 0.28 eV (22%) too high. In rev-vdW-DF2, 29 differences between them of over 0.2 eV (0.87 on average) were 58% off, and 86% had the right sign. So rev-vdW-DF2 missed our pass mark (0.2 eV and 25%, with differences under 50% off and 85% right in sign). RPBE met it. Trends between faces are barely tested. No measured case had a halogen, a precursor or a large ligand, or was on Mo or a silicide. That check is of clean faces. Among spectators only two values were checked, water's binding among O on Ru and CO's barrier to burning among O on Rh (with 0.44 of a layer, against the measured 0.5), and the mean absolute error was 0.18 eV (20% of the mean size) in rev-vdW-DF2, 0.33 (37%) in r²SCAN+rVV10, 0.18 (21%) in optB88-vdW and 0.27 (30%) in RPBE. These are too few for a pass."], "members": [{"member": "none", "note": "The saddle's mode hardly changes the reacting Ru–C distance, so it's mainly another motion, such as a turn, a slide or an approach to the slab.", "rev-vdW-DF2": 1.15, "r²SCAN+rVV10": 1.31, "optB88-vdW": 1.05, "RPBE": 1.2}, {"member": "Al*, 8 in the cell, or 7.4 a nm²", "note": "On the lowest proposed path DFT couldn't converge this step's saddle, so the barrier is only an estimate, which may be too high or too low. Its own record lists doubts.", "rev-vdW-DF2": 2.09, "r²SCAN+rVV10": 2.33, "optB88-vdW": 1.92, "RPBE": 1.94}], "agreement": {"margin": 0.05, "all methods but RPBE": {"on_each_member's_sign": {"agree": 2, "disagree": 0}, "on_each_pair's_order": {"agree": 1, "disagree": 0}}, "all methods": {"on_each_member's_sign": {"agree": 2, "disagree": 0}, "on_each_pair's_order": {"agree": 1, "disagree": 0}}, "r²SCAN+rVV10 against rev-vdW-DF2": {"on_each_member's_sign": {"agree": 2, "disagree": 0}, "on_each_pair's_order": {"agree": 1, "disagree": 0}, "mean_difference": 0.2, "mean_absolute_difference_as_percent_of_the_mean_size": 12.3, "mean_absolute_difference_in_changes_between_members_as_percent_of_their_mean_size": 8.5}, "optB88-vdW against rev-vdW-DF2": {"on_each_member's_sign": {"agree": 2, "disagree": 0}, "on_each_pair's_order": {"agree": 1, "disagree": 0}, "mean_difference": -0.135, "mean_absolute_difference_as_percent_of_the_mean_size": 8.3, "mean_absolute_difference_in_changes_between_members_as_percent_of_their_mean_size": 7.4}, "RPBE against rev-vdW-DF2": {"on_each_member's_sign": {"agree": 2, "disagree": 0}, "on_each_pair's_order": {"agree": 1, "disagree": 0}, "mean_difference": -0.05, "mean_absolute_difference_as_percent_of_the_mean_size": 6.2, "mean_absolute_difference_in_changes_between_members_as_percent_of_their_mean_size": 21.3}}}]}